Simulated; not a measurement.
{"formula": "TbPO4", "space_group": "I4_1/amd", "property": "the electronic and static permittivities, Born charges and optical vibrations at Γ", "method": {"name": "the dielectric response, starting from the crystal as relaxed in revPBE", "program": "our DFT code", "run_in": "revPBE", "as_run": ["Our DFT code calculated the response to a field and the vibrations at Γ by perturbation theory in revPBE, for the relaxed crystal."], "by_quantity": ["birefringence: revPBE, of the electrons alone, at long wavelengths; in size", "refractive index: revPBE, of the electrons alone, at long wavelengths"], "in_general": "Perturbation theory gives the electronic permittivity and, except in most magnets, the Born charges. Where it can't take the ground state's functional, another stands in. Harmonic vibrations give the ions' part. Against measurements, r²SCAN's electronic permittivity was typically 5% off (HSE06's 2%), at worst 31% high or 66% low, and the top frequency 3%. Across 120 crystals, r²SCAN's static permittivity was typically 4% off below 20, and 21% above. Our DFT code gives the electrons' response and force constants. A repeat uses VASP. Our own scripts take slopes where runs give only forces or Berry phases, impose symmetry and sum rules, find the modes, and apply Gonze and Lee's formulas.", "caveats": ["Our PAW files hold the 4f electrons of Tb in the core, as those of a trivalent ion, so its 4f moments and levels are left out unless a method treats that shell by name."]}, "notes": ["Our DFT code calculated the response to a field and the vibrations at Γ by perturbation theory in revPBE, for the relaxed crystal."], "values": {"electronic_permittivity": 3.26, "static_permittivity": 9.8, "refractive_index": 1.806, "birefringence": 0.125, "lowest_optical_vibration_at_Γ_in_cm⁻¹": 124, "highest_vibration_at_Γ_without_the_longitudinal_shift_in_cm⁻¹": 993, "highest_vibration_at_Γ_with_the_longitudinal_shift_in_cm⁻¹": 1118}, "structure": {"origin_choice": 2, "cell": {"a": 7.073, "c": 6.104}, "sites": [["Tb", "4a", 0, 0.75, 0.125], ["P", "4b", 0, 0.25, 0.375], ["O", "16h", 0, 0.0774, 0.2152]], "relaxed_in": "revPBE", "starting_structure": "a measured one from the Crystallography Open Database"}, "notes_on_the_results": {"notes": ["Electronic permittivity ε∞, with the ions held: 3.11 in the plane of a and b and 3.57 along c, with a mean of 3.26. Well below the gap and above the vibrations, the mean gives a refractive index of 1.806, and the birefringence is 0.125, with the higher index for a field along c.", "Born charges in e, as means over directions: Tb +4.00, P +3.68 (principal values +3.29, +3.29 and +4.46), O −1.92 (principal values −2.95, −1.81 and −0.99).", "Static permittivity, with the ions free and the cell held: 9.51 in the plane of a and b and 10.5 along c, with a mean of 9.83. Of the 6.57 that the ions add to the mean, 3.47 comes from the vibration at 172 cm⁻¹ (kinetic energy 46% O, 36% Tb and 17% P), 1.89 from that at 249 cm⁻¹ (54% O and 36% Tb) and 0.54 from that at 927 cm⁻¹ (57% O and 43% P). The polar vibrations' mean frequency, weighted by what each adds and taken over inverse squares, is 208 cm⁻¹.", "Optical vibrations at Γ, without the longitudinal shift, run from 124 to 993 cm⁻¹, and number 33. The lowest one's kinetic energy is 82% Tb and 11% O, and the highest one's 53% O and 46% P. With the field that a long polar wave brings, the highest frequency in any direction is 1118 cm⁻¹."]}, "run_times": {"this_calculation": ["Our DFT code, revPBE DFPT Γ-point phonons, permittivity and Born charges with their ground state (12 atoms, 4×4×4 k-mesh): 2.7 min on 4 vCPUs (AMD EPYC)."]}}